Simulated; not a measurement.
{"film": "amorphous TeO₂", "guest": "Pb", "charge": "+2", "method": "Plane-wave PAW DFT in our DFT code, at Γ, in fixed periodic cells with one added atom of the guest. Many starts were proposed by a learned potential, and r²SCAN found every structure here, with a cutoff of 330 eV, coarse grids and a held total spin. Energies are single points at those structures, with a free spin and the program's search for lower electronic states, in r²SCAN, r²SCAN+rVV10 and PBEsol at 570 eV, and in HSE06 and DD-PBE0 at 510 eV. (The cutoffs are smooth, and the program's warnings quote their upper ends, 10% higher.) Another method may prefer another site, spin or path than r²SCAN's. DD-PBE0 is PBE0 with 1/ε∞ of exact exchange, here 0.22. A full shell with a wide gap was tested for a magnetic state only in r²SCAN. There is no spin–orbit coupling, and no thermal or zero-point term. A cell's highest filled and lowest empty Kohn–Sham levels are given where they lie at the guest, shifted for its images, which can put them outside the gap.", "cells": "The film is modelled by 6 periodic cells, with no surface, which were chosen from 8 for a low energy and a wide gap. First the learned potential PET-MAD-S 1.6 quenched them from the melt at a median rate of about 50 K/ps, with springs to keep hot anions from pairing. r²SCAN, in an earlier build of our DFT code, then aged each by keeping whichever of over 100 local disturbances lowered it, and r²SCAN+rVV10 relaxed it to zero stress. This record uses 2 of them.", "check_against_measurements": "This film and charge haven't been checked. In the method's main check, which it missed, singly charged ions' barriers in SiO₂ and As₂Se₃ were about a quarter too low. Six looser comparisons were from 56% too low to 31% too high, and four disputed or doubtful measurements were missed by factors of 2 to 9.", "known_errors": "Cells' barriers scatter by a median 21% of their mean. A missed chain leaves a barrier too high, and a missed site too low. Searched twice as hard from another seed, 11 barriers under 2.8 eV moved by a mean of 7% (37% at worst). Higher ones are usually too high: 11 moved by a mean of 12% (39% at worst), mostly downwards. The RPA, at r²SCAN's structures, differed from 113 full shells' barriers by a mean of 4%, and VASP's r²SCAN from 14 barriers by 1%. In cells four times as large, 9 barriers at charge +1 moved by a mean of 1.4%, and 3 other saddles weren't found again. Real films have rarer and deeper traps, and other defects, than a few small cells do.", "film_alone": {"atoms_in_a_cell": {"O": 68, "Te": 34}, "density_g_per_cm3": 5.61, "r²SCAN_permittivity_at_Γ_as_a_median_of_three_cells": {"static": 24.56, "optical": 4.49}, "gap_at_Γ_eV": {"r²SCAN": 3.12, "r²SCAN+rVV10": 3.09, "PBEsol": 2.74, "HSE06": 3.91, "DD-PBE0": 4.42}}, "definitions": "A cell's barrier is the highest top on the lowest chain of hops found that takes the guest from its lowest site to a site at least 10 Å away, and counts from the lowest site. The search, in r²SCAN, pulled the guest from the low sites in many directions, ran elastic bands between some of them, converged the saddles that mattered, and relaxed to both sides of each. The other methods were run only at the first site and r²SCAN's one or two highest tops, so they can miss their own highest. It's that atom's own barrier, with no field and no other defect. The charge is the whole cell's, and the barrier has no correction for its images. The film's strain energy is that of its atoms as they stand, with the guest taken away, over the untouched film. Its lasting change compares the last site with the first, each emptied and relaxed. Two of the film's atoms count as bonded up to 0.33 Å over their covalent radii's sum, unless both are Si, Ge, B or P and they share two or more N, O or C neighbours. A bond is listed as broken or made only if their distance also changes by over 0.5 Å, and a metal's contacts with metals, Si or Ge aren't listed.", "this_charge's_mean_energy_over_the_stablest_at_mid-gap_eV": {"r²SCAN": 0.0, "HSE06": 0.0}, "mean_barrier_eV": {"r²SCAN": 1.95, "r²SCAN+rVV10": 1.96, "PBEsol": 1.91, "HSE06": 1.9, "DD-PBE0": 1.93}, "methods_spread_percent_of_r²SCAN's": 3, "methods_agree_on_the_cells'_order": true, "rates": {"about": "log₁₀ of the rate a second of such a move, from each method's mean barrier, with an assumed prefactor of 10¹³ a second, no field, and the film and the charge unchanged. An error of 0.2 eV is 1.5 powers of ten at 400 °C.", "100 °C": {"r²SCAN": -13.3, "r²SCAN+rVV10": -13.5, "PBEsol": -12.8, "HSE06": -12.7, "DD-PBE0": -13.1, "r²SCAN's_slowest_and_fastest_cells": [-14.8, -11.9]}, "400 °C": {"r²SCAN": -1.6, "r²SCAN+rVV10": -1.7, "PBEsol": -1.3, "HSE06": -1.2, "DD-PBE0": -1.4, "r²SCAN's_slowest_and_fastest_cells": [-2.4, -0.8]}}, "by_cell": {"cell 1": {"search": "195 pulls and 10 bands met 74 sites and 18 converged saddles, in 8,365 force calls, of which the last 3,703 gained little or nothing.", "barrier_eV": {"r²SCAN": 1.84, "r²SCAN+rVV10": 1.85, "PBEsol": 1.79, "HSE06": 1.79, "DD-PBE0": 1.81}, "r²SCAN": {"lowest_site": {"film's_bonds_changed": {"broken": {"Te–O": 1}}, "neighbours_Å": "O 2.24, O 2.59, O 2.62, O 2.64, O 2.71, Te 3.19", "guest's_Bader_charge_e": 1.46, "cell's_moment_μB": 0, "film's_strain_energy_eV": 1.72}, "highest_top": {"distance_from_the_lowest_site_Å": 9.9, "film's_bonds_changed_since_then": {"broken": {"Te–O": 7}, "made": {"Te–O": 7}}, "neighbours_Å": "O 2.19, O 2.59, Te 3.07", "guest's_Bader_charge_e": 1.41, "cell's_moment_μB": 0, "film's_strain_energy_eV": 3.34, "atoms_within_3.6_Å_of_the_guest_xyz": "O 1.46 -1.51 -0.65; O -0.03 -0.61 2.51; O -2.59 -0.05 -0.94; O -0.59 -0.77 -2.73; O 2.45 -0.19 1.53; O 2.11 1.80 -1.07; Te -0.73 2.37 -1.81; O -2.75 1.26 1.36; Te 2.37 -2.19 0.82; O 1.00 1.81 2.61; Te -1.95 -0.79 2.78; O -0.53 -3.22 1.37; Te -1.71 -3.10 -0.47"}, "hops": [{"neighbours_at_the_top_Å": "O 2.21, O 2.44, O 2.54, Te 3.35", "neighbours_there_Å": "O 2.23, O 2.24, O 2.28, Te 3.18", "guest_moves_Å": 6.2, "film's_largest_move_Å": 0.6, "lesser_sites_passed": 2}, {"neighbours_at_the_top_Å": "O 2.33, O 2.37, O 2.38, O 2.51, O 2.64, Te 3.09", "neighbours_there_Å": "O 2.28, O 2.31, O 2.40, O 2.56, Te 3.07", "guest_moves_Å": 3.2, "film's_largest_move_Å": 0.7}, {"neighbours_at_the_top_Å": "O 2.22, O 2.31, O 2.44, Te 3.13", "neighbours_there_Å": "O 2.21, O 2.21, Te 3.16, Te 3.18", "guest_moves_Å": 3.4, "film's_largest_move_Å": 1.4, "lesser_sites_passed": 2}, {"neighbours_at_the_top_Å": "O 2.19, O 2.59, Te 3.07", "neighbours_there_Å": "O 2.40, O 2.43, O 2.45, O 2.55, O 2.62, Te 3.18", "guest_moves_Å": 2.5, "film's_largest_move_Å": 1.5}], "film's_bonds_changed_at_the_end": {"broken": {"Te–O": 2}, "made": {"Te–O": 4}}, "lasting_change_in_the_film_eV": 0.0}}, "cell 2": {"search": "7 paths that a learned potential proposed, 381 pulls (120 of them drawing together atoms of the film that had lost a bond) and 5 bands met 114 sites and 33 converged saddles, in 14,839 force calls, of which the last 3,587 gained little or nothing. It had gone on from a lower site that was found after it first ended.", "barrier_eV": {"r²SCAN": 2.06, "r²SCAN+rVV10": 2.06, "PBEsol": 2.03, "HSE06": 2.01, "DD-PBE0": 2.05}, "r²SCAN": {"lowest_site": {"film's_bonds_changed": {"broken": {"Te–O": 3}, "made": {"Te–O": 1}}, "neighbours_Å": "O 2.43, O 2.45, O 2.48, O 2.49, O 2.53", "guest's_Bader_charge_e": 1.44, "cell's_moment_μB": 0, "film's_strain_energy_eV": 2.42}, "highest_top": {"distance_from_the_lowest_site_Å": 9.6, "film's_bonds_changed_since_then": {"broken": {"Te–O": 1}, "made": {"Te–O": 3}}, "neighbours_Å": "O 2.29, O 2.30, O 2.39, O 2.55, Te 3.02, Te 3.13", "guest's_Bader_charge_e": 1.37, "cell's_moment_μB": 0, "film's_strain_energy_eV": 2.83, "atoms_within_3.6_Å_of_the_guest_xyz": "O -1.65 0.46 1.52; O -1.42 -1.79 -0.29; O -1.12 1.99 -0.69; O 0.86 -2.17 1.03; O 2.42 1.32 -0.92; Te 2.93 0.13 0.73; O 2.73 -1.22 -0.68; Te -2.00 -0.38 -2.37; Te -1.17 -2.63 1.38; Te -2.22 2.21 1.32"}, "hops": [{"top_eV": 1.93, "neighbours_at_the_top_Å": "O 2.26, O 2.28, O 2.39, O 2.51, Te 3.35, Te 3.42", "next_site_eV": 0.82, "neighbours_there_Å": "O 2.37, O 2.38, O 2.46, O 2.48, O 2.51", "guest_moves_Å": 4.5, "film's_largest_move_Å": 2.5, "lesser_sites_passed": 4}, {"top_eV": 1.92, "neighbours_at_the_top_Å": "O 2.22, O 2.26, O 2.37, Te 3.30", "next_site_eV": 0.52, "neighbours_there_Å": "O 2.40, O 2.47, O 2.48, O 2.50", "guest_moves_Å": 4.8, "film's_largest_move_Å": 2.4, "lesser_sites_passed": 4}, {"top_eV": 1.92, "neighbours_at_the_top_Å": "O 2.21, O 2.34, O 2.35, Te 3.03", "next_site_eV": 0.99, "neighbours_there_Å": "O 2.31, O 2.40, O 2.47, O 2.65, O 2.70, O 2.70", "guest_moves_Å": 7.1, "film's_largest_move_Å": 1.5, "lesser_sites_passed": 4}, {"top_eV": 1.99, "neighbours_at_the_top_Å": "O 2.27, O 2.54, Te 3.19", "next_site_eV": 1.06, "neighbours_there_Å": "O 2.25, O 2.30, O 2.60, O 2.65, Te 3.17, Te 3.27", "guest_moves_Å": 3.5, "film's_largest_move_Å": 1.8}, {"top_eV": 1.52, "neighbours_at_the_top_Å": "O 2.25, O 2.30, O 2.33, O 2.63, Te 3.08", "next_site_eV": 0.58, "neighbours_there_Å": "O 2.40, O 2.41, O 2.44, O 2.54, O 2.55", "guest_moves_Å": 2.9, "film's_largest_move_Å": 1.7, "lesser_sites_passed": 2}, {"top_eV": 2.06, "neighbours_at_the_top_Å": "O 2.29, O 2.30, O 2.39, O 2.55, Te 3.02, Te 3.13", "next_site_eV": 1.39, "neighbours_there_Å": "O 2.32, O 2.37, O 2.44, Te 3.13", "guest_moves_Å": 4.5, "film's_largest_move_Å": 1.6, "lesser_sites_passed": 2}], "film's_bonds_changed_at_the_end": {"broken": {"Te–O": 1}, "made": {"Te–O": 2}}, "lasting_change_in_the_film_eV": -0.28}}}, "run_times": ["further relaxations at one charge, in r²SCAN at the searches' cutoff, in our DFT code, 2 runs (103 atoms): 65 to 81 s each on one H100.", "a stretch of the search for hops, in r²SCAN at the searches' cutoff, in our DFT code, 4 runs (103 atoms): 336 to 965 s each on one H100.", "single points in r²SCAN, with the search for lower states, in our DFT code, 8 runs (102 to 103 atoms): 145 to 671 s each on 8 vCPUs (AMD EPYC 9755).", "single points in r²SCAN, then r²SCAN+rVV10, then PBEsol, with the search for lower states, in our DFT code, 6 runs (103 atoms): 105 to 167 s each on 8 vCPUs (AMD EPYC 9755).", "single points in HSE06, then DD-PBE0, with the search for lower states, in our DFT code, 6 runs (103 atoms): 15 to 24 s each on one H100.", "relaxations of the film with the guest taken out, in r²SCAN at the searches' cutoff, in our DFT code, 3 runs (102 atoms): 560 to 768 s each on 4 vCPUs (AMD EPYC 9755).", "searches for saddles and their ends with a learned potential, and not DFT, 2 runs (103 atoms): 632 to 726 s each on one shared H100.", "saddles from proposed paths, in r²SCAN at the searches' cutoff, in our DFT code (103 atoms): 173 s on one H100."]}